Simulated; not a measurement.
{"formula": "PbTiO3", "space_group": "C2/c", "property": "point defect", "of": {"defect": "Ti on Pb's site"}, "method": {"name": "r²SCAN supercell at one k-point, searched from several starting structures in PBEsol, corrected for its size, and set against HSE06's band edges", "program": "VASP 6.6.1, with our DFT code for the band edges and the permittivity, and pydefect 0.10.1 for the correction"}, "notes": ["Charges from +2 to −2 were calculated, in a supercell of 60 atoms whose images lie 9.5 Å apart. There, at one mean-value k-point, away from Γ, VASP relaxed 15 defect structures with PBEsol, and then, with r²SCAN, the best at each charge that the defect held. A relaxation stops, often at its first step in the second functional, once it is predicted to gain under 4 meV more in the first or 8 meV in the second, and that gain is counted. One that runs out of steps may have up to 50 meV left. The size correction (after Kumagai and Oba) uses a static permittivity of 22 to 56 by axis.", "The remaining notes are on the crystal's structure and ground state.", "In a wide-gap oxide of Ti, V, Nb, Ta, Mo or W, the gap in r²SCAN is typically 0 to 15% below the measured edge of absorption, by our tests."], "caution": "Some of these results are doubtful; see the notes after them.", "structure": {"cell": {"a": 10.282, "b": 11.968, "c": 5.163, "beta": 88.39}, "sites": [["Pb", "8f", 0.1973, 0.1523, 0.2499], ["Ti", "4e", 0, 0.4304, 0.25], ["Ti", "4e", 0, 0.6977, 0.25], ["O", "8f", 0.0962, 0.4388, 0.9158], ["O", "8f", 0.102, 0.323, 0.4198], ["O", "8f", 0.1381, 0.2159, 0.8516]], "relaxed_in": "r²SCAN", "starting_structure": "a calculated one from the Alexandria database"}, "values": {"host_band_gap_eV": 3.85, "stable_charges": [2, 1, 0, -1], "transition_levels": [{"charges": "+2/+1", "above_valence_band_eV": 2.99, "below_conduction_band_eV": 0.86}, {"charges": "+1/0", "above_valence_band_eV": 3.25, "below_conduction_band_eV": 0.6}, {"charges": "0/-1", "above_valence_band_eV": 3.45, "below_conduction_band_eV": 0.4}], "formation_energy_with_fermi_level_at_valence_band_top_eV": {"+2": -2.56, "+1": 0.43, "0": 3.68, "-1": 7.13, "-2": 11.65}, "formation_energy_with_fermi_level_in_mid_gap_eV": 1.3, "growth_for_these_energies": {"favours_the_defect": "most", "chemical_potentials_from_elements_at_0_K_eV": {"Ti": -5.1, "Pb": 0.0}, "in_equilibrium_with": ["the phases into which the crystal would decompose, in its place", "elemental Pb", "solid PbO from the Materials Project", "solid PbTi₃O₇ from the Materials Project"]}, "opposite_growth": {"chemical_potentials_from_elements_at_0_K_eV": {"Ti": -7.89, "Pb": -1.4}, "in_equilibrium_with": ["the phases into which the crystal would decompose, in its place", "O₂ gas at 1000 K and 1 bar", "solid PbO from the Materials Project", "solid PbTi₃O₇ from the Materials Project"], "adds_to_formation_energy_eV": 1.4}, "unpaired_electrons": {"+2": 0, "+1": 1, "0": null, "-1": 1}, "capture_of_a_carrier": {"charge_before": 1, "captures": "hole", "zero_phonon_line_eV": 2.99, "relaxation_energy_eV": 0.93, "mean_phonon_energy_meV": 73, "huang_rhys_factor": 12.7, "classical_barrier_to_nonradiative_capture_eV": 1.14, "emission_peak_if_radiative_eV": 2.06, "emission_width_at_300_K_eV": 0.65}}, "ground_state": {"method": "r²SCAN", "program": "our DFT code", "energy_above_hull_meV_per_atom": 44, "magnetic_order": "none"}, "notes_on_the_results": {"notes": ["Aligned by the mean electrostatic potential, HSE06's valence-band top lies 0.45 eV below r²SCAN's, and its conduction-band bottom 0.42 eV above r²SCAN's, whose gap is 2.99 eV with the supercell's settings. These values leave out spin–orbit coupling, which narrows the ground state's gap by 0.09 eV. Unless it is said below, a deep level stays put while those edges move, so its depth changes by that edge's shift.", "At a charge of +2, it has 5 O at 1.78 to 2.34 Å, where Pb had 5 O at 2.29 to 2.73 Å, and lies 0.9 Å off the site. At a charge of +1, with one unpaired electron and 60% of the atoms' spin on one Ti, it has 5 O at 1.87 to 2.25 Å, where Pb had 5 O at 2.29 to 2.73 Å, and lies 0.9 Å off the site. At a charge of 0, with two unpaired electrons and 44% of the atoms' spin on one Ti, it has 5 O at 1.93 to 2.27 Å, where Pb had 5 O at 2.29 to 2.73 Å, and lies 0.8 Å off the site. At a charge of −1, with one unpaired electron and 77% of the atoms' spin on three Ti, it has 5 O at 1.91 to 2.17 Å, where Pb had 5 O at 2.29 to 2.73 Å, and lies 0.8 Å off the site.", "These energies put the crystal 17 meV per atom above its competing phases of other formulas, which is within the functional's error, so it is taken as level with them, which narrows the chemical potentials' range or fixes them.", "At a charge of +1 the defect can capture a hole from the valence-band top, which frees 2.99 eV. The atoms then move, by 3.0 amu^½ Å in mass-weighted distance, and give 0.93 eV to phonons, so the emission peaks at 2.06 eV. Of that relaxation, 0.36 eV is the correction for the cell's size, mostly for the ions' polarisation beyond it. The motion and its forces are only those within the cell. By the forces that set off that motion, the phonons' mean energy is 73 meV, and so the Huang–Rhys factor is 13. That makes the band 0.62 eV wide at half its height in the cold, and 0.65 eV at 300 K. The two states' parabolas cross 1.1 eV up, which is the classical barrier to capture without light. Any error in HSE06's gap passes into these energies. Stiff modes rule the phonons' mean energy, so the Huang–Rhys factor is a lower bound. This isn't the light of a transition within Ti's own d or f shells, which wasn't calculated. The hole is taken from its band's edge, though by this method it first traps itself in this crystal, by 0.37 eV, which would lower the zero-phonon line by as much. In our tests in GaN, this method's emission peaks were 0.15 to 0.9 eV too low.", "Where Ti has a partly filled d or f shell, its levels are less sure, since r²SCAN misplaces such a shell. The spin isn't settled, since with no unpaired electrons the charge of 0 lies only about 0.13 eV higher than with two.", "O₂ is taken as no richer than at 1000 K and 1 bar, and all else is at 0 K. With the Fermi level less than 1.28 eV above the valence-band top its energy is below zero, so it would form until it had pushed the Fermi level back.", "At a charge of −2, where it isn't stable, the last carriers may be the band's own, which only so small a cell holds near the defect. The level (0/−1) lies inside r²SCAN's own conduction band, and would leave the gap if it moved with that edge to HSE06's. By this method, the last electron at a charge of −1 is bound hardly more deeply, if at all, than one that traps itself in the perfect crystal, which gains 0.45 eV with its self-interaction avoided. So it may belong or pass to the host, and that charge may not be stable. The charge 0 is stable by only 0.10 eV, which is within this method's error, so it may not be stable at all. Each charge's spin was chosen at a k-point that splits degenerate levels, and in PBEsol unless another came close there, so a higher one may be the true one. Only the nearest neighbours are listed, so longer bonds may be left out. In such a compound of Pb and Ti, HSE06's gap may be too wide as well as too narrow, and the levels' depths err with it. The edges' error also passes into the formation energies of charged states, and of those with a shallow or localised carrier.", "The remaining notes are on the crystal's structure and ground state.", "The crystal's relaxation moved far from the starting structure.", "The crystal lies 44 meV per atom above another structure of this formula, a measured one (COD 2107521) in space group P4mm."], "on_the_method": {"known_error": "This sort of defect wasn't checked systematically, but donors' levels deeper than 0.1 eV were 0.4 eV from measured ones on average, and anion vacancies' 0.6 eV; formation energies were 0.5 eV off for Schottky and Frenkel pairs, nearly all in halides, and a like calculation of neutral oxygen vacancies was 0.8 eV off."}}, "run_times": {"this_property": ["Our DFT code, r²SCAN single point (20 atoms, 30 k-points): 6 s on 4 vCPUs (AMD EPYC).", "Our DFT code, HSE06 single point with band energies (20 atoms, 16 k-points, bands at 3 k-points): 80 s on 16 vCPUs (Intel Xeon).", "Our DFT code, r²SCAN single point with band energies (20 atoms, 54 k-points, bands at 4 k-points): 16 s on 4 vCPUs (Intel Xeon).", "Our DFT code, r²SCAN DFPT Γ-point phonons, permittivity and Born charges with their ground state (20 atoms, 30 k-points, further k-points of its own for the field's response): 29 s on 16 vCPUs (AMD EPYC).", "pydefect, finite-size charge corrections, 16 runs: 1 to 3 s each on 4 vCPUs, summing to 34 s.", "Its runs, timed or not, include those on the perfect crystal, and any on an element, but not those behind its hull of competing phases."]}}